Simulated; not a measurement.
{"formula": "K2Pb(SO4)2", "space_group": "R-3m", "property": "point defect", "of": {"defect": "Bi on Pb's site"}, "method": {"name": "DD-RSH-CAM supercell at one k-point, with the atoms held where r²SCAN left them after a search in PBEsol, and corrected for its size", "program": "VASP 6.6.1, with our DFT code for the band gap and the permittivities, and pydefect 0.10.1 for the correction", "known_error": "Seventeen donors' levels were 0.19 eV from measured ones on average, but the six deeper than 0.1 eV were 0.4 off and the worst 1.7."}, "notes": ["Charges from +1 to −3 were calculated, in a supercell of 78 atoms whose images lie 10.9 Å apart. There, at one mean-value k-point, away from Γ, VASP relaxed 23 defect structures with PBEsol, and then, with r²SCAN, the best at each charge that the defect held. A relaxation stops, often at its first step in the second functional, once it is predicted to gain under 4 meV more in the first or 8 meV in the second, and that gain is counted. One that runs out of steps may have up to 50 meV left. The size correction (after Kumagai and Oba) uses a static permittivity of 8 to 45 by axis.", "Spin–orbit coupling is left out, and could move a level in the 6p shell of Bi by half an eV or more, though hardly one in its 6s shell.", "In our tests on nine oxides of Zn, Cd or main-group metals, DD-RSH-CAM's gap was always wider than the measured one, by 0.7 eV on average. So this gap may be too wide, and levels may lie nearer one edge or both than is given.", "The remaining notes are on the crystal's structure and ground state.", "The gap in r²SCAN is typically 20 to 30% too narrow, by our tests.", "With spin–orbit coupling a gap in r²SCAN is usually too narrow, so it needn't be nearer the real one than the gap without."], "caution": "Some of these results are doubtful; see the notes after them.", "values": {"host_band_gap_eV": 8.11, "stable_charges": null, "transition_levels": [{"charges": "+1/0", "above_valence_band_eV": 5.27, "below_conduction_band_eV": 2.84}, {"charges": "0/-1", "above_valence_band_eV": 5.79, "below_conduction_band_eV": 2.32}, {"charges": "-1/-3", "above_valence_band_eV": null, "below_conduction_band_eV": null}]}, "structure": {"cell": {"a": 5.495, "c": 20.831}, "sites": [["K", "6c", 0, 0, 0.2019], ["Pb", "3a", 0, 0, 0], ["S", "6c", 0, 0, 0.4022], ["O", "6c", 0, 0, 0.3315], ["O", "18h", 0.1471, 0.8529, 0.5734]], "relaxed_in": "r²SCAN", "starting_structure": "a measured one from the Crystallography Open Database"}, "ground_state": {"method": "r²SCAN", "program": "our DFT code", "energy_above_hull_meV_per_atom": 0, "magnetic_order": "none"}, "notes_on_the_results": {"notes": ["VASP then ran DD-RSH-CAM on five of the defect's structures and on the perfect cell, with the atoms held. Those are the states that were stable in r²SCAN or might become so, and the hybrid hasn't tested any other charge. The valence-band top is the perfect cell's highest level, moved by r²SCAN's step from its k-point to the true top, and the gap of 8.1 eV is DD-RSH-CAM's by our DFT code. These values leave out spin–orbit coupling, which narrows the ground state's gap by 0.72 eV. DD-RSH-CAM's share of exact exchange falls from 100% at short range to 35% at long range, which is the inverse of the crystal's electronic permittivity, and is half way between at 0.3 Å.", "The study in r²SCAN has these doubts. At a charge of −3, but for the move of the conduction-band bottom to HSE06's, electrons are bound hardly more deeply than in the perfect crystal, if at all, and may lie on the host. So that charge isn't counted. Whether a charge more negative than −1 is stable isn't known, since that turns on an energy that this method can't give. The hybrid ran only on its structures, so a level beside a charge of −3 isn't settled here either.", "As the Fermi level rises through the gap, the defect's charge seems to go from +1 to 0, then −1, then −3. (+1/0) lies 5.27 eV above the valence-band top and 2.84 eV below the conduction-band bottom. (0/−1) lies 5.79 eV above the valence-band top and 2.32 eV below the conduction-band bottom. (−1/−3) isn't settled, and came out 6.49 eV above the valence-band top and 1.62 eV below the conduction-band bottom. It takes more than one electron at once, but there the charge −2 lies 0.05 eV higher, so near that a negative U isn't shown.", "Counting from the valence-band top, the study from r²SCAN's energies, in HSE06's gap of 6.1 eV, has (+1/0) at 4.17 eV; (0/−1) at 4.69 eV; (−1/−3) at 5.46 eV. That puts (+1/0) 1.89 eV, (0/−1) 1.37 eV and (−1/−3) 0.61 eV below HSE06's conduction-band bottom. Not all of that study's levels are settled.", "At a charge of +1, it has 10 O at 2.43 to 3.37 Å, where Pb had 12 O at 2.63 to 3.17 Å (of which 2 O are now 3.61 to 3.67 Å away), and lies 0.3 Å off the site. At a charge of 0, with one unpaired electron and 87% of the atoms' spin on one Bi, it has 12 O at 2.47 to 3.26 Å, where Pb had 12 O at 2.63 to 3.17 Å. At a charge of −1, with two unpaired electrons and 88% of the atoms' spin on one Bi, it has 12 O at 2.53 to 3.33 Å, where Pb had 12 O at 2.63 to 3.17 Å. At a charge of −3, it has 4 O at 2.43 to 3.09 Å, where Pb had 12 O at 2.63 to 3.17 Å (of which 8 O are now 3.31 to 4.51 Å away), and lies 1.3 Å off the site, and 2 O atoms have moved 1.0 to 1.1 Å away from the defect's site.", "At a charge of −3, DD-RSH-CAM leaves a force of 0.7 eV/Å, net of any in the perfect cell, on an atom, so that state might gain up to some tenths of an eV by relaxing.", "No charge more positive than +1 was calculated, so this Bi was never pentavalent, and a level may be missing low in the gap. Each charge's spin was chosen at a k-point that splits degenerate levels, and in PBEsol unless another came close there, so a higher one may be the true one. Only the nearest neighbours are listed, so longer bonds may be left out.", "The remaining notes are on the crystal's structure and ground state.", "Learned potentials relaxed some other structures of this formula and put them higher, and DFT didn't calculate them, so one may still be lower."]}, "run_times": {"this_property": ["Our DFT code, r²SCAN DFPT permittivity and Born charges with their ground state (13 atoms, 108 k-points, further k-points of its own for the field's response): 16 s on 16 vCPUs (AMD EPYC).", "Our DFT code, RPA@r²SCAN dielectric matrix at one q-point with its ground state (13 atoms, 4 k-points, 757 empty bands, 150 eV screening cutoff): 12 s on 16 vCPUs (AMD EPYC).", "Our DFT code, DD-RSH-CAM single point (13 atoms, 36 k-points): 28 s on 16 vCPUs (AMD EPYC).", "Our DFT code, DD-RSH-CAM's screened stand-in single point with band energies (13 atoms, 36 k-points, bands at 3 k-points): 38 s on 16 vCPUs (AMD EPYC).", "Our DFT code, r²SCAN single point, 2 runs (13 atoms): 7 s (108 k-points) and 9 s (245 k-points) on 4 vCPUs (AMD EPYC).", "Our DFT code, HSE06 single point with band energies (13 atoms, 36 k-points, bands at 3 k-points): 33 s on 16 vCPUs (AMD EPYC).", "Our DFT code, r²SCAN single point with band energies (13 atoms, 108 k-points, bands at 4 k-points): 6 s on 4 vCPUs (AMD EPYC).", "Our DFT code, r²SCAN DFPT Γ-point phonons, permittivity and Born charges with their ground state (13 atoms, 108 k-points, further k-points of its own for the field's response): 24 s on 16 vCPUs (AMD EPYC).", "pydefect, finite-size charge corrections, 27 runs: 2 to 4 s each on 4 vCPUs, summing to 84 s.", "Its runs, timed or not, include those on the perfect crystal, and the semilocal search for the defect's structures."]}}